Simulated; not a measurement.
{"material": "amorphous Al₆₀Zr₂₉Lu₁₁ oxide", "nominal_atomic_percent": {"Al": 22.68, "Lu": 4.16, "O": 62.19, "Zr": 10.96}, "how_its_cells_were_made": "The learned potential PET-MAD-S 1.6 cooled 6 melts of about 100 atoms (starting temperature 3400 to 3900 K) at 76 to 87 K/ps, with its pressure corrected to DFT's, to 45% of their starting temperature, and then to 300 K in a few ps. VASP, in r²SCAN+rVV10 without spin, then relaxed each glass's atoms and volume at 0 K. Springs kept the hot anions from pairing. So fast a quench leaves more disorder than a real glass has, and the composition may really crystallise or unmix.", "cell": "Number 4 of 6. One cell's values scatter about the glass's.", "atoms_in_the_cell": {"Al": 22, "Lu": 4, "O": 61, "Zr": 11}, "structure": {"method": "A learned potential's quench, last relaxed in r²SCAN+rVV10 by our DFT code.", "cubic_cell_side_angstrom": 10.571, "positions_angstrom": {"Al": [[7.09, 5.77, 2.17], [9.58, 4.26, 7.18], [0.02, 0.78, 2.42], [1.82, 8.93, 3.94], [4.41, 3.65, 2.35], [6.49, 3.99, 4.07], [8.55, 1.83, 9.19], [1.72, 3.55, 2.66], [10.1, 9.37, 8.93], [6.12, 8.12, 7.59], [2.84, 5.0, 0.4], [3.85, 5.56, 8.03], [5.44, 7.37, 0.71], [0.81, 2.38, 0.06], [8.78, 4.09, 0.26], [4.72, 0.23, 8.59], [3.72, 6.6, 2.73], [8.09, 2.59, 5.88], [7.13, 9.71, 9.78], [9.7, 0.38, 6.76], [4.74, 10.35, 1.08], [2.24, 0.12, 10.05]], "Lu": [[9.6, 4.1, 3.63], [6.06, 7.5, 4.65], [6.95, 5.51, 8.76], [2.96, 8.82, 6.71]], "O": [[5.31, 0.51, 2.59], [5.2, 4.22, 8.29], [5.66, 1.17, 5.18], [1.86, 1.75, 9.31], [7.39, 7.76, 9.04], [7.12, 1.0, 9.85], [1.16, 4.72, 3.95], [9.57, 0.53, 8.54], [8.47, 2.8, 7.7], [0.96, 0.84, 0.91], [4.26, 3.64, 0.49], [3.12, 10.19, 8.38], [6.03, 9.72, 8.36], [6.06, 4.25, 2.3], [4.77, 3.41, 4.22], [0.61, 1.25, 6.48], [3.03, 9.99, 4.64], [1.1, 9.36, 9.76], [8.46, 5.58, 7.3], [3.08, 2.38, 2.73], [4.99, 1.81, 7.95], [9.55, 3.55, 5.61], [5.88, 9.11, 0.46], [6.71, 6.18, 0.35], [3.76, 6.79, 0.62], [3.11, 9.73, 0.8], [2.41, 7.83, 2.7], [1.58, 7.87, 5.32], [4.92, 8.47, 6.26], [2.75, 4.84, 9.2], [10.0, 9.24, 7.03], [1.47, 3.76, 0.88], [0.24, 2.47, 2.93], [0.47, 3.84, 8.14], [8.38, 0.83, 5.69], [2.52, 6.81, 7.56], [8.65, 4.78, 1.83], [0.26, 5.79, 6.6], [1.38, 6.26, 0.1], [5.43, 7.1, 2.5], [0.52, 9.86, 3.29], [5.19, 6.71, 8.22], [7.2, 5.64, 4.03], [3.15, 4.96, 2.29], [9.55, 7.52, 4.53], [6.68, 3.72, 5.92], [4.54, 0.89, 10.28], [8.81, 9.35, 10.23], [10.2, 7.51, 8.78], [8.02, 7.39, 1.98], [7.26, 9.18, 3.91], [7.28, 3.64, 10.01], [3.85, 6.42, 4.52], [8.87, 0.28, 2.62], [7.76, 2.69, 3.92], [9.64, 2.62, 10.41], [7.35, 7.73, 6.37], [3.22, 4.5, 6.6], [9.32, 5.42, 9.84], [10.36, 8.03, 1.35], [3.15, 1.97, 5.93]], "Zr": [[0.91, 5.86, 8.71], [3.92, 1.16, 4.18], [9.16, 8.69, 3.01], [9.32, 7.34, 6.52], [7.16, 0.59, 3.84], [1.77, 2.42, 7.39], [8.78, 7.28, 0.04], [5.51, 2.74, 9.79], [4.85, 3.13, 6.4], [1.71, 8.09, 0.76], [2.07, 5.89, 5.4]]}}, "density": {"method": "The volume that VASP's r²SCAN+rVV10 gave after the learned potential's quench.", "known_error": "It was 4% from the measured density (root mean square) in 45 oxide glasses and dense films.", "g_per_cm3": 4.6}, "thermal_conductivity": {"method": "Calculated by the harmonic theory of Allen and Feldman, in r²SCAN+rVV10 without spin, by our plane-wave PAW DFT code. That relaxed the cell's atoms again at its volume, to 0.003 eV/Å, and found its force constants by perturbation theory, at 500 eV and Γ. They were interpolated to 4×4×4 wavevectors, with the long-ranged forces of the Born charges. A mode's diffusivity sums its couplings to the others by the heat flux, and we gave that sum's delta function a Gaussian's standard deviation of 1.4 meV, which is four spacings of the lower half of the modes. The modes have Bose–Einstein statistics, and the structure is frozen at every temperature. Anharmonicity, the long free paths of sound waves, any electrons' heat and a film's interfaces are left out.", "known_error": "It usually reads low, and it failed its check on films. For about 55 bulk oxide glasses at room temperature, it gave a median 0.8 of the measured value, and 0.65 to 1.1 for eight in ten. About a quarter of those were measured as diffusivities, which we multiplied by our own heat capacities. For 19 oxide and nitride films the median was 0.8 too, but that range was 0.5 to 1.6, and it predicted the changes between one laboratory's films no better than assuming none. In–Zn and In–Ga–Zn oxides read 0.45 to 0.75, and no oxide of Hf or Zr could be checked. Other temperatures are nearly unchecked, and the cold values can be much lower still, as Si₃N₄'s was at 100 K.", "at_300_k_w_per_m_k": 1.02, "along_x_y_and_z_at_300_k_w_per_m_k": [1.03, 1.07, 0.966], "by_temperature_w_per_m_k": {"100 K": 0.438, "150 K": 0.652, "200 K": 0.815, "250 K": 0.935, "300 K": 1.02, "400 K": 1.14, "500 K": 1.2, "600 K": 1.24}}, "dielectric_response": {"method": "Perturbation theory in r²SCAN+rVV10 by our DFT code, on a shifted 2×2×2 mesh, with the ions' part from the harmonic modes at Γ. One soft mode can dominate that part in a cell.", "known_error": "These weren't themselves checked against measurements. In 356 oxide cells both constants were a median 2% above those of a method in VASP, whose static constant erred by about 25% against measured oxides. That one was 1.6 to 1.8 times too high for five of nine films with much La or Zr, and only 0.4 to 0.6 of the four highest measured constants, those of Nb₂O₅, SrTa₂O₆, LaLuO₃ and a bismuth borate.", "electronic_dielectric_constant": 3.45, "static_dielectric_constant": 12.4, "mean_born_charges_e": {"Al": 2.87, "Lu": 3.59, "O": -2.12, "Zr": 4.73}}, "run_times": ["r²SCAN+rVV10 relaxation, perturbation theory with a field and Allen–Feldman sums in our DFT code (98 atoms): 357 s on 16 vCPUs (AMD EPYC)."]}